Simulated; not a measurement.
{"formula": "CsPu2Cl5", "space_group": "Immm", "property": "magnetic ground state among collinear orders", "method": {"name": "r²SCAN+rVV10", "program": "dft", "known_error": "On compounds of Ce, Yb and the actinides in our tests, it told rightly whether a magnet has a net moment or is an antiferromagnet in 29 of 41, and gave moments to 30 of 43 that have no magnetic order."}, "notes": ["The moments are spins alone, and a site's is that within a sphere whose radius is about 0.4 of its atom's shortest bond.", "The values with spin–orbit coupling rest on a further run, with no atom moved and the spins started along c. All the others leave it out. A small change in an actinide's spin doesn't show that the coupling matters little.", "A partly filled 5f shell has several states in r²SCAN, and a calculation can end in one that is up to 0.1 eV per atom above the lowest, with another gap and another ranking of the magnetic orders. In our tests, r²SCAN put plutonium's dihalides, Pu₂Cl₅ and Pu₂Br₅ 50 to 150 meV per atom below mixtures of the metal and the trihalide. That is doubtful, since a study of the phase diagram of Pu and PuCl₃ found no lower chloride (Los Alamos report LADC-5728).", "The moments on plutonium are the spins alone, without the orbital moment, which opposes the spin and is usually as large or larger. The real moments on plutonium, and their order, may be quite different, or they may vanish. With five 5f electrons plutonium's real moment is about 1 μB at most, and with six it is zero, so a larger spin here doesn't mean a larger real moment.", "r²SCAN puts the filled 5f levels of plutonium too high and the empty ones too low, so the real gap may be much wider than r²SCAN's, as it was by 1.5 to 2 eV in our tests of three dioxides.", "With spin–orbit coupling a gap in r²SCAN+rVV10 is usually too narrow, so it needn't be nearer the real one than the gap without."], "caution": "Some of these results are doubtful; see the notes after them.", "values": {"magnetic_order": "ferromagnetic", "kind_of_order_is_decided_in_this_method": true, "net_moment_μB_per_formula_unit": 12.0, "magnetisation_T": 0.6, "site_moments_μB": {"Pu": 5.38}, "with_spin_orbit": {"sizes_of_spin_moments_μB": {"Pu": 5.19}, "net_spin_moment_μB_per_formula_unit": 11.74}, "without_it_on_the_same_k_points": {"sizes_of_spin_moments_μB": {"Pu": 5.38}, "net_spin_moment_μB_per_formula_unit": 12.0}, "list_of_orders": [{"order": "parallel spins", "energy_meV_per_magnetic_atom": 0}, {"order": "spins opposed in none of the Pu–Pu pairs at 4.58 Å and all at 5.67 Å", "energy_meV_per_magnetic_atom": 3.0}, {"order": "spins opposed in half of the Pu–Pu pairs at 4.58 Å and none at 5.67 Å", "energy_meV_per_magnetic_atom": 4.3}, {"order": "spins opposed in 1/4 of the Pu–Pu pairs at 4.58 Å and all at 5.67 Å", "energy_meV_per_magnetic_atom": 5.3}]}, "structure": {"cell": {"a": 4.266, "b": 7.241, "c": 14.972}, "sites": [["Cs", "2a", 0, 0, 0], ["Pu", "4j", 0.5, 0, 0.3106], ["Cl", "2d", 0.5, 0, 0.5], ["Cl", "8l", 0, 0.2617, 0.3461]], "relaxed_in": "r²SCAN+rVV10", "starting_structure": "a calculated one from the Alexandria database"}, "ground_state": {"method": "r²SCAN+rVV10", "program": "dft", "energy_above_hull_meV_per_atom": 0}, "notes_on_the_results": {"notes": ["By their coarse meshes of k-points, the list's energies can be several meV off.", "The pairs that Cl bridges at over 140° are Pu–Cl–Pu at 5.67 Å (180°).", "This is the lowest state found from 11 collinear starts. The list's distances and energies, per Pu, are from rougher runs with fewer k-points, on the structure relaxed from parallel spins. With the full k-points, and relaxed only where that promised a gain, the best other state lies 3.3 meV per Pu higher. The list leaves out further states, from +7.3 up."]}}